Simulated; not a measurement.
{"step": "AlHF2* → AlF2* + H*", "face": "W(110)", "about": "Part of a network of reactions for the thermal atomic layer deposition of W on itself. The slab was cut from the crystal at rev-vdW-DF2's lattice (a = 3.172 Å), and is 6.7 Å thick, with its lowest 50% of atoms held. In rev-vdW-DF2's tests of this slab with Cl, CO and an adatom, a finer k-mesh than the energies' moved an energy of adsorption by up to 0.04 eV (2.1%), a wider cell (where the site was the same) by 0.010 eV (0.5%), and more held layers by 0.02 eV (0.8%), where the percentages are of those energies' mean size.", "method": "Plane-wave PAW DFT in our DFT code. rev-vdW-DF2 made the structures and vibrations, from starts that learned potentials proposed, and r²SCAN+rVV10, optB88-vdW and RPBE are single points on those structures. optB88-vdW is close kin to rev-vdW-DF2, so their agreement shows little, and RPBE has no dispersion, so it binds large fragments too weakly. A star marks what is adsorbed. Each fragment is alone in its cell on a clean face, where a film that grows is crowded and rough. Energies are electronic, with no zero-point energy unless they say so. The slab is W64, with its lowest 32 atoms held, in a cell of 1.14 nm² by 22.5 Å, with a dipole correction. Its k-mesh is 3×3 for structures and 3×3 for energies, which are extrapolated from a Gaussian smearing of 0.2 eV. Each energy had a search for lower electronic states. rev-vdW-DF2's also tested for a magnet, and the other methods have spin only where it found one. Wavenumbers are with the slab held still, so by the reduced mass the stretch of a bond to one of its atoms is too low, by up to about half where that atom is much the lighter. Reactants and products are each at their lowest found, and apart, from runs that aren't among those timed here. Free molecules and solids were relaxed in rev-vdW-DF2 too, in cells and meshes of their own, and each method has one cutoff for them and the slab. Atoms count as bonded within 1.22 times the sum of their covalent radii plus 0.1 Å, and hollows of different stacking aren't told apart.", "search": "The learned potential PET-MAD began 18 scans and 40 guesses with the bonds half made, and refined the lowest, which it also tried at 24 other places. Another learned potential climbed from 32 copies of the lowest tops. DFT tried 3 of the lowest paths, and a lower one may exist. Moves between sites and conformers are taken to be faster than the step. One calculator jumped between all these structures, which is the likely cause of any warning on its trajectory's energy.", "known_errors": ["Against 15 barriers of small molecules on Ru, Rh, Ir and NiAl, derived from measurements (three are those of functionals that match molecular beams, one of them RPBE), the mean absolute error was 0.41 eV (46% of the mean size) in rev-vdW-DF2, 0.50 (55%) in r²SCAN+rVV10, 0.35 (39%) in optB88-vdW and 0.16 (18%) in RPBE. On average rev-vdW-DF2 put the 7 from the gas 0.56 eV (77%) too low, the 5 splittings on the surface 0.29 eV (31%) too low and the 3 recombinations 0.28 eV (22%) too high. In rev-vdW-DF2, 29 differences between them of over 0.2 eV (0.87 on average) were 58% off, and 86% had the right sign. So rev-vdW-DF2 missed our pass mark (0.2 eV and 25%, with differences under 50% off and 85% right in sign). RPBE met it. Trends between faces are barely tested. No measured case had a halogen, a precursor or a large ligand, or was on Mo or a silicide.", "In all 26 whole reactions that were checked against tabulated enthalpies (of metal halides, carbonyls and RuO₄), all four methods put the way from the gaseous precursor to the film too far uphill, by a mean 1.6 to 1.9 eV a molecule (47% to 57% of the mean size). Their spread doesn't show this error, and how it's shared among the steps is unknown.", "A random 162 steps were searched again on PET-MAD alone, about three times as hard and from another seed. In rev-vdW-DF2 its top was over 0.1 eV lower (about 14% of a typical barrier) in 24, and that much higher in 11. Only 10 of the lower ones were converged saddles that lead to the products, and those were at most 0.5 eV lower.", "As a test of the program alone, VASP made r²SCAN+rVV10 single points on the same structures for 1099 steps of smaller fragments without spin. Its barriers differed from our DFT code's by a mean 0.004 eV (0.6% of their mean size), and by at most 0.03."], "outcome": "The top is a saddle that was converged on DFT's forces, with a negative curvature along its mode. DFT relaxations from its two sides gave the structures before and after it. Those could stop at 0.05 eV/Å, so either may be a shelf and no true minimum. The Al–H distance is already 2.15 Å in the minimum before this saddle, which is past what counts as a bond. DFT also followed that first stretch, and its top lies 0.01 eV lower in rev-vdW-DF2.", "top_above_the_reactants_eV": {"rev-vdW-DF2": 0.02, "r²SCAN+rVV10": 0.01, "optB88-vdW": 0.06, "RPBE": 0.03, "range": "0.05 eV, of values near zero (0.05 eV without RPBE)"}, "top_above_the_free_molecule_eV": {"rev-vdW-DF2": -2.46, "r²SCAN+rVV10": -2.92, "optB88-vdW": -2.38, "RPBE": -1.92, "range": "1.00 eV, 41% of their mean size (0.54 eV without RPBE)", "signs": "agree"}, "reaction_energy_eV": {"rev-vdW-DF2": -0.06, "r²SCAN+rVV10": -0.1, "optB88-vdW": -0.02, "RPBE": -0.08, "range": "0.08 eV, of values near zero (0.08 eV without RPBE)", "signs": "too near zero to tell"}, "rates": {"about": "By transition-state theory, at kT/h over the highest in free energy of the top and the two sides, with no tunnelling, diffusion or count of equivalent paths. Where two fragments meet, a constant is per site, and is to be multiplied by both coverages. The adsorbate's atoms vibrate harmonically on a rigid slab, with imaginary modes and those under 50 cm⁻¹ raised to that, which understates the entropy of what is loosely bound.", "°C": [200, 300, 400], "forward": {"rev-vdW-DF2_zero_point_change_to_the_top_eV": -0.05, "rev-vdW-DF2_prefactor_over_the_top_at_300_°C_per_s": "1.5e+13", "log10_rate_constant_per_s": {"rev-vdW-DF2": [13.0, 13.1, 13.1], "r²SCAN+rVV10": [13.0, 13.1, 13.1], "optB88-vdW": [13.0, 13.1, 13.1], "RPBE": [13.0, 13.1, 13.1], "range": [0.0, 0.0, 0.0], "range_without_RPBE": [0.0, 0.0, 0.0]}}, "backward": {"rev-vdW-DF2_zero_point_change_to_the_top_eV": -0.04, "rev-vdW-DF2_prefactor_over_the_top_at_300_°C_per_s": "8.9e+12", "log10_rate_constant_per_s": {"rev-vdW-DF2": [12.0, 12.2, 12.4], "r²SCAN+rVV10": [11.5, 11.8, 12.0], "optB88-vdW": [12.5, 12.6, 12.7], "RPBE": [11.8, 12.1, 12.2], "range": [1.0, 0.8, 0.7], "range_without_RPBE": [1.0, 0.8, 0.7]}}, "from_the_gas": {"about": "Of an ideal gas that is trapped at every collision, and then either leaves or takes this step, on 15 sites a nm².", "collisions_per_site_and_s_at_10_Pa": [9900.0, 9000.0, 8300.0], "log10_chance_per_collision": {"rev-vdW-DF2": [0.0, 0.0, 0.0], "r²SCAN+rVV10": [0.0, 0.0, 0.0], "optB88-vdW": [0.0, 0.0, 0.0], "RPBE": [0.0, 0.0, 0.0], "range": [0.0, 0.0, 0.0], "range_without_RPBE": [0.0, 0.0, 0.0]}}}, "in_rev-vdW-DF2": {"apart": {"AlHF2*": "Al to 3 W; F to 1 W; H to 1 W", "AlF2*": "Al to 4 W; F to 1 W", "H*": "H to 3 W"}, "along_the_path": {"before": {"eV_against_the_top_on_the_structures_mesh": -0.02, "parting_Al1–H4_Å": 2.15, "bonded": "Al to 3 W; F to 1 W; H to 2 W"}, "top": {"eV_against_the_top_on_the_structures_mesh": 0.0, "parting_Al1–H4_Å": 2.48, "bonded": "Al to 3 W; F to 1 W; H to 2 W"}, "after": {"eV_against_the_top_on_the_structures_mesh": -0.02, "parting_Al1–H4_Å": 2.91, "bonded": "Al to 3 W; F to 1 W; H to 3 W"}}, "at_the_top": {"bonds_to_the_slab_Å": {"Al1–W(s)": [2.72, 2.75, 2.93], "F2–W(s)": [2.25], "H4–W(s)": [1.87, 2.06]}, "own_bonds_Å": {"Al1–F2": 1.77, "Al1–F3": 1.66}, "bader_charge_e": -0.44, "bader_charges_e": {"Al1": 1.75, "F2": -0.86, "F3": -0.87, "H4": -0.45}, "work_function_eV": {"clean": 5.02, "with_it": 5.49}, "d_band_centre_of_the_bonded_atoms_when_clean_eV": 0.0, "largest_move_of_a_slab_atom_Å": 0.06, "wavenumbers_cm-1": "296i 55 85 100 140 148 212 316 563 746 823 1428", "structure_Å": "Al1 0.00 0.00 2.27; F2 -0.21 -1.76 2.29; F3 0.12 0.54 3.83; H4 2.29 -0.25 1.33; W(s) -0.48 -1.86 0.06; W(s) -1.36 0.79 0.02; W(s) 1.38 0.76 0.05; W(s) 2.33 -1.82 0.01"}}, "notes": ["No barrier was sought between the gas and its adsorbed state."], "run_times": ["a search for a fragment's poses with the learned potential PET-MAD (68 atoms): 318 s on 16 vCPUs (AMD EPYC).", "a search for a step's saddles with the learned potential PET-MAD (68 atoms): 296 s on 16 vCPUs (AMD EPYC).", "rev-vdW-DF2 search for a saddle and its ends in our DFT code, with the learned potential PET-MAD choosing the steps, 2 runs (68 atoms): 896 to 1,222 s each on 16 vCPUs (AMD EPYC, Intel Xeon).", "rev-vdW-DF2 relaxation of a slab in our DFT code (64 atoms): 78 s on 16 vCPUs (Intel Xeon).", "rev-vdW-DF2 single point on a slab in our DFT code, with a search for lower electronic states, 3 runs (64 to 68 atoms): 35 to 381 s each on 16 vCPUs (AMD EPYC).", "r²SCAN+rVV10 single point on a slab in our DFT code, with a search for lower electronic states, 2 runs (64 to 68 atoms): 196 to 384 s each on 16 vCPUs (Intel Xeon).", "optB88-vdW single point on a slab in our DFT code, with a search for lower electronic states, 2 runs (64 to 68 atoms): 75 to 164 s each on 16 vCPUs (AMD EPYC, Intel Xeon).", "RPBE single point on a slab in our DFT code, with a search for lower electronic states, 2 runs (64 to 68 atoms): 36 to 55 s each on 16 vCPUs (AMD EPYC).", "searches for saddles and their ends with a learned potential, and not DFT (68 atoms): 10 s on one shared H100.", "rev-vdW-DF2 force constants of an adsorbate by finite differences in our DFT code (68 atoms): 1,074 s on 16 vCPUs (Intel Xeon)."]}